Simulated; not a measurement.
{"formula": "CaMgSi", "space_group": "Pnma", "property": "sound speeds, the Debye temperature, and rough estimates of the thermal conductivity", "method": {"name": "Christoffel's equation for sound, starting from the crystal as relaxed in revTPSS", "program": "VASP 6.6.1", "run_in": "revTPSS", "by_quantity": ["Debye temperature, longitudinal speed of sound, transverse speed of sound: revTPSS, from the elastic constants"], "in_general": "The elastic constants, from strained cells in the ground state's own method, give the speeds and the Debye temperature. Cahill's model gives the conductivity of a glass, and Slack's formula a rough one for the crystal, with no scattering calculated and the anharmonicity guessed from Poisson's ratio. In our test on 51 measured crystals, with r²SCAN's elastic constants, Slack's was typically off by a factor of 2.6, either way. The ground state's own program gives the stresses. Our own scripts fit the elastic constants to them, and apply the published formulas."}, "values": {"longitudinal_sound_speed_of_a_polycrystal_in_km/s": 6.92, "shear_sound_speed_of_a_polycrystal_in_km/s": 4.33, "Debye_mean_of_the_sound_speeds_in_km/s": 4.76, "highest_sound_speed_in_any_direction_in_km/s": 7.35, "lowest_sound_speed_in_any_direction_in_km/s": 3.76, "acoustic_impedance_of_a_polycrystal_in_MRayl": 15.6, "Debye_temperature_from_the_elastic_constants_in_K": 500, "least_lattice_thermal_conductivity_at_300_K_by_Cahill's_model_in_W/(m_K)": 0.93, "lattice_thermal_conductivity_at_300_K_by_Slack's_formula_in_W/(m_K)": null}, "structure": {"cell": {"a": 7.434, "b": 4.422, "c": 8.28}, "sites": [["Ca", "4c", 0.019, 0.25, 0.1815], ["Mg", "4c", 0.1447, 0.25, 0.5634], ["Si", "4c", 0.2698, 0.25, 0.8847]], "relaxed_in": "revTPSS", "starting_structure": "a measured one from the Crystallography Open Database"}, "notes_on_the_results": {"notes": ["Sound, from the elastic constants by VASP's revTPSS: in a polycrystal 6.92 km/s lengthwise and 4.33 in shear, from a bulk modulus of 51.7 GPa, a shear modulus of 42.3 GPa and a density of 2.26 g/cm³. Its acoustic impedance is 15.6 MRayl.", "The three waves' speeds in km/s are 6.88, 4.48 and 4.26 along a; 7.07, 4.77 and 4.48 along b; 6.31, 4.77 and 4.26 along c. Over all directions they range from 3.76 to 7.35.", "Debye temperature: 500 K, from a mean speed of 4.76 km/s, which is over the single crystal's directions and weights the slowest waves most.", "Cahill's model gives 0.93 W/(m K) at 300 K for the conductivity that its lattice would have as a glass, which is roughly the least that it could have.", "In revTPSS it is a metal, whose electrons carry and scatter heat, so Slack's estimate is left out."]}, "run_times": {"this_calculation": ["The learned potential PET-OMat, finite-difference Hessian to precondition DFT's relaxation, 6 runs (12 atoms): 9 to 13 s each on 4 vCPUs, summing to 67 s.", "VASP, revTPSS relaxation in a fixed cell for the elastic constants, 6 runs (12 atoms, 728 k-points): from 7.0 min to 13 min (both of those: 3 steps) on 32 vCPUs (AMD EPYC), summing to 62 min.", "Together these used 33 vCPU-hours."]}}